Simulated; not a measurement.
{"formula": "In5Ga4", "space_group": "C2/m", "property": "orbital make-up of the electronic states", "method": {"name": "r²SCAN, with Löwdin's projections of the states", "program": "our DFT code", "known_error": "In our tests on 61 crystals, our DFT code and VASP agreed within 0.05 eV on a centre and 1 point on a share nine times in ten, but another choice of orbitals often changes a share by 10 to 60% of itself, and typically moves a centre by 0.1 eV, or by 0.3 for an early metal's d and 0.7 for a metal's p."}, "notes": ["Our DFT code projects the states on free atoms' orbitals, made orthogonal by Löwdin's method, and our own script averages over energy, so counts and shares are approximate.", "A shell's centre is the mean energy of the middle 80% of its filled states, over all its element's atoms, and its marks are the means around their 10% and 90% points. Its count includes its share of the bonds, so a formally empty shell has one too.", "Energies are from the Fermi level, and states are counted down to −17 eV. A shell may have gaps between its marks, so its centre is a mean and needn't be a level. Weight in a distant band can pull a mark far out, and the centre too.", "Densities of states are of both spins, and are converged to about 5%, except beside narrow peaks and in dips. Those at the Fermi level are averaged over about 0.1 eV, so beside a steep edge they take in its tail.", "The rest of the states lies in shells that aren't named, such as most elements' outer s, or in no orbital, as between the atoms.", "These states are calculated without spin–orbit coupling, which would split In 5p."], "values": {"filled_shells": {"In 5s": {"electrons_per_atom": 1.2, "centre_eV": -4.62, "lower_mark_eV": -8.7, "upper_mark_eV": -1.1}, "In 5p": {"electrons_per_atom": 1.6, "centre_eV": -3.78, "lower_mark_eV": -8.6, "upper_mark_eV": -0.6}, "Ga 4s": {"electrons_per_atom": 1.2, "centre_eV": -5.77, "lower_mark_eV": -9.5, "upper_mark_eV": -1.5}, "Ga 4p": {"electrons_per_atom": 2.0, "centre_eV": -3.6, "lower_mark_eV": -8.0, "upper_mark_eV": -0.6}}, "states_at_the_fermi_level_per_eV_per_atom": 0.39, "mean_states_per_eV_per_atom_in_ranges_from_the_fermi_level": {"−1.5 to 0 eV": 0.42, "−0.3 to 0 eV": 0.4, "0 to 0.3 eV": 0.37, "0 to 1.5 eV": 0.42}, "shares_at_the_fermi_level_percent": {"In 5p": 38, "Ga 4p": 34, "In 5s": 16, "Ga 4s": 9, "the rest": 2}, "states_at_the_fermi_level_per_eV_per_atom_of_its_element": {"In 5s": 0.11, "In 5p": 0.27, "Ga 4s": 0.081, "Ga 4p": 0.3}}, "structure": {"cell": {"a": 11.94, "b": 4.256, "c": 9.638, "beta": 121.17}, "sites": [["In", "2a", 0, 0, 0], ["In", "4i", 0.1285, 0, 0.3907], ["In", "4i", 0.2453, 0, 0.8426], ["Ga", "4i", 0.3738, 0, 0.3997], ["Ga", "4i", 0.4511, 0, 0.1808]], "relaxed_in": "r²SCAN", "starting_structure": "a calculated one from the Alexandria database"}, "ground_state": {"method": "r²SCAN", "program": "our DFT code", "energy_above_hull_meV_per_atom": 71, "magnetic_order": "none"}, "notes_on_the_results": {"notes": ["Within 1.5 eV of the Fermi level the density of states, per eV and atom and averaged over about 0.1 eV, is highest (0.46) at +1.15 eV. Within 1.5 eV of the Fermi level it is lowest (0.37) at +0.05 eV."]}, "run_times": {"this_property": ["Our DFT code, r²SCAN single point with density of states (9 atoms, 9×9×9 k-mesh, 17×17×17 k-mesh for the density of states): 1.7 min on 16 vCPUs (AMD EPYC)."]}}